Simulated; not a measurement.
{"formula": "LaAgBi2", "space_group": "P4/nmm", "property": "plasma frequency and Fermi velocity", "method": {"name": "r²SCAN+rVV10", "program": "The DFT code and BoltzTraP2 26.3.1", "known_error": "In our tests on 28 metals, its plasma frequencies missed the measured ones by 13% in the median and were mostly too high, most of all in the magnets Fe and FeSn, at 1.7 and 2.6 times the measured."}, "notes": ["BoltzTraP2 interpolated the bands from 4125 irreducible k-points. The sums over the Fermi surface are at 300 K, without spin–orbit coupling. The plasma frequency is Drude's, unscreened. All electrons are taken to have one mean free path λ, which isn't calculated. Correlations that make electrons heavier are left out."], "structure": {"origin_choice": 2, "cell": {"a": 4.542, "c": 10.886}, "sites": [["La", "2c", 0.25, 0.25, 0.2531], ["Ag", "2a", 0.75, 0.25, 0], ["Bi", "2b", 0.75, 0.25, 0.5], ["Bi", "2c", 0.25, 0.25, 0.8264]], "relaxed_in": "r²SCAN+rVV10", "starting_structure": "a calculated one from the Alexandria database"}, "values": {"plasma_frequency_eV": 4.46, "rms_fermi_velocity_1e5_m_per_s": 7.52, "resistivity_times_mean_free_path_1e-16_ohm_m2": 23.7, "lowest_plasma_frequency_eV": 1.63, "highest_plasma_frequency_eV": 5.33, "resistivity_times_mean_free_path_along_best_axis_1e-16_ohm_m2": 17.4, "resistivity_times_mean_free_path_along_worst_axis_1e-16_ohm_m2": 84.9}, "ground_state": {"method": "r²SCAN+rVV10", "program": "dft", "energy_above_hull_meV_per_atom": 0, "magnetic_order": "none"}, "notes_on_the_results": {"notes": ["The plasma frequency is 5.33 eV in the ab plane and 1.63 along c, with a root mean square of 4.46. On their own k-mesh, these sums have 0.38 states per eV and atom at the Fermi level.", "The resistivity times λ is 17.4 × 10⁻¹⁶ Ω m² in the ab plane and 84.9 along c, with a harmonic mean of 23.7.", "The remaining notes are on the crystal's structure and ground state.", "Spin–orbit coupling takes the ground state's density of states at the Fermi level from 0.31 to 0.24 per eV per atom."]}, "run_times": {"this_property": ["r²SCAN+rVV10 single point with band energies (8 atoms, 196 k-points, bands at 42 k-points): 18 s on 4 vCPUs (AMD EPYC).", "r²SCAN+rVV10 single point with band energies, 12 runs (8 atoms, 196 k-points): from 9 s (bands at 105 k-points) to 39 s (bands at 1,507 k-points) on 16 vCPUs (AMD EPYC), summing to 4.5 min.", "BoltzTraP2, band interpolation and Boltzmann transport, 5 runs (8 atoms, 5 bands): from 6 s (105 irreducible k-points) to 24 s (1,507 irreducible k-points) on 4 vCPUs (AMD EPYC), summing to 53 s.", "BoltzTraP2, band interpolation and Boltzmann transport (8 atoms, 5 bands, 4,125 irreducible k-points): 75 s on 32 vCPUs (Intel Xeon).", "Together these used 1.9 vCPU-hours."]}}